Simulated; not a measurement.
{"film": "Mo5Si3", "face": "Mo₅Si₃(110)", "precursor": "MoF6", "co_reactants": ["Si2H6"], "about": "A calculated cycle of thermal atomic layer deposition (ALD), in growth on one face of the film itself, so it says nothing of nucleation on another material. Its values are calculated, and use a measurement only where they say so. The precursor and the process may never have been tried, and volatility wasn't calculated. * marks an adsorbed species, (g) a gas and (s) a solid. Formulas show which atoms are joined, and no multiple bonds.", "caveat": "In rev-vdW-DF2's tests of this slab with Cl, CO and an adatom, a finer k-mesh than the energies' moved an energy of adsorption by up to 0.01 eV (0.7%), a wider cell (where the site was the same) by 0.010 eV (0.5%), and more held layers by 0.11 eV (5.8%), where the percentages are of those energies' mean size.", "series": ["Thermal ALD on Mo₅Si₃(110) with Si2H6, in which the metal's precursor changes", "Thermal ALD on Mo₅Si₃(110) from MoF6, in which the co-reactant changes", "Thermal ALD from MoF6 and Si2H6, in which the film or its face changes"], "conditions": "MoF6 at 10 Pa for 2 s, then Si2H6 at 100 Pa for 10 s, each followed by 5 s in vacuum.", "method": {"slab": "The slab was cut from the crystal at rev-vdW-DF2's lattice (a = 9.661, c = 4.905 Å), and is 6.8 Å thick, with its lowest 39% of atoms held and Si outermost. In rev-vdW-DF2 it had the lowest surface energy of 18 endings of 3 low-index faces that aren't polar, each in its smallest cell, at chemical potentials midway between those of the film's equilibria with its two neighbouring solids.", "dft": "Plane-wave PAW DFT in our DFT code. Each adsorbed fragment and each step was calculated alone on a slab about 11 to 14 Å wide. Learned potentials proposed poses and paths, and rev-vdW-DF2 gave the structures and the adsorbates' harmonic vibrations. r²SCAN+rVV10, optB88-vdW and RPBE are single points on those. optB88-vdW is close kin to rev-vdW-DF2, so their agreement shows little. RPBE has no dispersion, and can leave a molecule unbound on those structures, which acts as a false barrier to its landing, so its kinetics means little for bulky precursors.", "network": "The steps were listed by rule: the loss of each ligand, the scissions of small fragments, chosen transfers of H and of ligands, and the ways to volatile products. A step outside that list may be faster. A metal complex or silane that any of our cycles doses is taken only in the pose in which it lands, even where a step makes it on the face. Some have a form that is lower by 0.2 to about 2 eV, so such a step can be far too slow.", "rates": "Harmonic transition-state theory, on the adsorbates' own modes less a saddle's lowest, with those under 50 cm⁻¹ raised to that, and ideal gases with their full entropy. There's no tunnelling, and equivalent paths count once. Diffusion and a molecule's landing in its adsorbed state are assumed to have no barrier. An atom joins or leaves a solid, with no barrier, as a bare adatom. On a flat face a lone one usually lies well above the solid, so the last ligand may leave more easily at a real step or island. A metal atom can also do so with one of the face's O, as at a kink, and in a further run with one halogen. Either can give etching, which may or may not be real. Where DFT's layers of a compound film's own elements, or of Al or Zn, gather into islands, atoms also pass straight between those and the solids, which can speed etching as well as growth, though a step's values are a lone adatom's. Other atoms first have to leave theirs.", "simulation": "Our own mean-field rate equations, with 15 sites a nm² and nothing fitted to measurements, ran from the clean face for up to 100 cycles. Residues can go on building up for thousands, so even a growth that isn't marked as still changing may later fall, or stop. By-products never return, one with a metal, Si or B but no C or H leaves no faster than its vapour pressure in that functional allows (where it isn't also a reactant, and the calculated solids and 100 Pa of O2 can make it up; RPBE's is often many powers of ten above the others', and can give false etching), and the face keeps its structure. In a cycle, residues stay on top and block the face, and a solid that their chemical potentials favour is only noted. The precursor was also run by itself, on the steps that all its cycles on this face share, and once more with its metal's carbides, nitrides, oxides and phosphides free to grow and one atomic layer of the film within reach. Any carbon of its own can also become graphite, with no barrier, in a third such run, and in no other. In those three its own O, and its N except on a nitride, are crowded as its other fragments are. No other solid has a surface of its own, so the model can miss the growth of an oxide that ends a real window. The cycles ended sooner only where they repeated exactly, or were very slow to integrate. Any others are marked as still changing if their deposit varied by over 5% plus 0.005 atoms a nm² in the last 30, unless they swing. A swing's mean can depend on the time steps. The metal and each calculated compound of the film's two elements can grow, with no barrier to nucleation or to mixing, though a bare metal atom reaches a compound only through its pure solid, and one atomic layer of the earlier film can react in each cycle, or in the whole of a reactant's run by itself. Many windows rest on that depth. Si or B that nothing takes up stays adsorbed, so its dose limits itself by assumption. Bare foreign adatoms that are under 1e-20 a site name no solid, unless the face also holds islands of them, or bare carbon chains.", "crowding": "A fragment's binding weakens as in DFT's layers of it, or of one with the same two or more atoms other than H, and steeply beyond the densest, which a small cell can make too sharp for a large ligand. Any other, and NH3, is raised by the layer's spreading pressure times its van der Waals footprint, and if it's volatile by at most its binding. Any attraction in DFT's layers is left out, unless single atoms gather into islands. A gas with a calculated vapour pressure counts as volatile above 1e-4 Pa, a sharp switch that can itself start or stop the growth. Only this cycle's own layers lend their curves, so another cycle on this face may crowd the same fragment differently. A molecule that may lie on top of the layer takes almost no room, so one that evaporates slowly can pile up past a layer. A metal complex's saddle is raised as its reactants are, and any other by the mean of its two sides. There are no hydrogen bonds between unlike species, so NH3 and H2O are hindered too much. In 5678 of our rev-vdW-DF2 calculations of a fragment or a saddle in a layer of another, made after this rule was chosen, the mean rise was 0.52 eV, and 0.80 eV by this rule, whose mean error was 0.50 eV (77% of the rises' mean size). 40% of those layers were of O, CO, Cl or F, and 75% on pure metals. A full layer can jam, since a step's products need their whole size in it, which can give a false lack of growth. Growth can be very sensitive to those sizes: making one residue 7% smaller cut one cycle's a hundredfold, and giving fragments that differ only in H their own sizes, in place of one, moved some onsets by over 200 K, in several functionals alike. The model also assumes that H crowds only H, that bare metal atoms crowd only each other, that a co-reactant's own O, N, halogen, Si, B, Al or Zn species crowd only each other (but for O beside a halide or oxide precursor), and that all the rest crowd each other. In DFT's layers those groups do crowd each other. The assumption stands in for a real layer's defects and for reactions on top of it, so the groups' amounts can add up to more than a real face holds. One further run has a single group."}, "checks_against_measurements": ["This model missed our pass mark against published processes (70% of each outcome right, and temperatures within 50 K, better than guessing their median and 75% in order). So did an earlier version, whose cases guided its changes. It ran at its own doses, on flat faces, and is fitted to no case, but wasn't built blind to any. Growth counted, self-limited or not, at any temperature that the paper tried, unless one foreign solid stayed favoured. The figures are rev-vdW-DF2's. Its new cases are too few for a pass. Of 6 processes that grew the metal, it grew it in 3, but all of those are just old cases with one more dose. In 6 that grew an oxide or a nitride, it grew no metal, but nothing else either. For 7 precursors, its temperatures of decomposition were a mean 219 K from the published ones (42% of the absolute temperature; +162 K with its sign), or 120 K (23%; +40 K) if their carbon can become graphite, against 85 K for guessing their median. Many of the published ones are only upper bounds, and one is disputed. On the old cases, which are no test of the changes, it grew the metal in 19 of the 24 that did (RPBE in 4, and rev-vdW-DF2 in 2 if every adsorbate crowds every other), and wrongly in 3 of the 11 that didn't. It was off by 78 K (16%; +58 K) in 18 lowest reported temperatures of growth, against 47 K for guessing, and by 267 K (50%; +255 K) in 8 of decomposition, or 126 K (24%; +37 K) with graphite, against 86 K. Temperatures outside 50 to 650 °C count as those ends, and without graphite 9 of the 15 precursors didn't decompose below 650 °C. Most of the processes that grew the metal burn the ligands of Ru, Rh or Ir, and none confirms the model's growth from a chloride, or of a silicide or an aluminide.", "The model also missed our pass mark on published processes for Co, Cu, Ni, Pt, W and four nitrides, with no silicide or aluminide among them. They were listed beforehand, but the model was then changed after runs on closely related cycles, and a few weren't calculated. In rev-vdW-DF2 it grew the metal in 13 of 15 that did (7 if every adsorbate crowds every other, and 4 in RPBE), though two of those were only a Cu precursor's own decomposition. The count stayed at 13 until more of nitrogen's steps were added, which made it 14, but that came after these results had been seen, so the gain is no test. It grew the metal in just 2 of 12 more that had been set aside as poorer tests. It grew a conducting nitride in 2 of 10 that did, and only from 450 °C. Of 28 that gave an oxide, another nitride or nothing, it wrongly grew the conductor in 11 (4 with that crowding), and nothing in 14. With O₂ or O₃ as the only co-reactant, all 12 processes of Co, Cu, Ni and W really gave oxides, but it gave the metal in 7. It was off by a mean 122 K (23% of the absolute temperature; +89 K with its sign) in 11 lowest reported temperatures of growth, most of all on the nitrides, against 79 K for guessing their median. In 11 temperatures of decomposition, many only bounds and none on Cu or Ni, it was off by 264 K (51%; +264 K), or 135 K (26%; +84 K) with graphite, against 66 K. Those figures count as 650 °C the 2 that didn't grow below that, and the 7 that didn't decompose (1 with graphite).", "Against the tabulated enthalpies of 26 whole reactions of 12 precursors (halides, carbonyls and RuO₄), for each molecule of precursor, the mean absolute error was 1.57 eV (47% of the mean size) in rev-vdW-DF2, 1.59 (47%) in r²SCAN+rVV10, 1.94 (57%) in optB88-vdW and 1.76 (52%) in RPBE. Every one was too far uphill in every method, so the methods' spread doesn't show this error. VASP repeated three of them in all but RPBE, and was a further 0.05 to 0.36 eV uphill (2% to 13% of the error). In rev-vdW-DF2, 93 differences between them of over 0.3 eV (5.1 on average) were 15% off, and 95% had the right sign. So rev-vdW-DF2 missed our pass mark (0.5 eV and 15%). For 3 that burn two precursors' ligands, the mean absolute error was 5.53 eV (8.9% of the mean size) in rev-vdW-DF2, 4.46 (7.1%) in r²SCAN+rVV10, 5.67 (9.1%) in optB88-vdW and 4.88 (7.8%) in RPBE. So rev-vdW-DF2 missed our pass mark (the same).", "Against 15 barriers of small molecules on Ru, Rh, Ir and NiAl, derived from measurements (three are those of functionals that match molecular beams, one of them RPBE), the mean absolute error was 0.41 eV (46% of the mean size) in rev-vdW-DF2, 0.50 (55%) in r²SCAN+rVV10, 0.35 (39%) in optB88-vdW and 0.16 (18%) in RPBE. On average rev-vdW-DF2 put the 7 from the gas 0.56 eV (77%) too low, the 5 splittings on the surface 0.29 eV (31%) too low and the 3 recombinations 0.28 eV (22%) too high. In rev-vdW-DF2, 29 differences between them of over 0.2 eV (0.87 on average) were 58% off, and 86% had the right sign. So rev-vdW-DF2 missed our pass mark (0.2 eV and 25%, with differences under 50% off and 85% right in sign). RPBE met it. Trends between faces are barely tested. No measured case had a halogen, a precursor or a large ligand, or was on Mo or a silicide.", "Against 9 binding energies of H, O and small molecules on Ru, Rh and Ir, derived from measurements, the mean absolute error was 0.33 eV (29% of the mean size) in rev-vdW-DF2, 0.49 (43%) in r²SCAN+rVV10, 0.33 (29%) in optB88-vdW and 0.29 (25%) in RPBE. In rev-vdW-DF2, all of them were too strong. RPBE's error is mostly that of NH₃ and two alkanes, which it binds too weakly or not at all. In rev-vdW-DF2, 7 differences between them of over 0.2 eV (0.61 on average) were 25% off, and 100% had the right sign. So rev-vdW-DF2 missed our pass mark (0.2 eV and 25%, with differences under 50% off and 85% right in sign). Trends between faces are barely tested. No measured case had a halogen, a precursor or a large ligand, or was on Mo or a compound."], "this_network": {"fragments": 29, "steps": {"with a saddle": 35, "with no saddle on their lowest proposed path": 1, "with an estimated top": 1, "dropped, since a fragment of theirs falls apart by itself": 2}, "layers": 7}, "how_steps_are_given": "Each functional's list is the reaction energy and the barrier (electronic, in eV), and log10 of the rate constant per second at 200, 300 and 400 °C. All are for the bare face, and count from reactants that lie apart, so crowding changes them. A rate is the constant times each reactant's coverage, and a landing's is for one site at its dose's pressure. The bonds and the prefactor are rev-vdW-DF2's, and the prefactor goes with the electronic barrier at 300 °C. The lists of fastest steps rank only scissions, chosen transfers and desorption, and not additions or most other reverse steps, which may be faster.", "cycle": {"simulation": "rev-vdW-DF2's at 300 °C", "outcome": "self-limited growth, off the film's composition; a dose converts or removes nearly all of the main solid within reach, so the amounts may depend on that assumed depth", "its last cycle's balance for each Mo atom, to two figures, without traces but with side reactions, which an endless supply of gas can make huge": "5.3 MoF6(g) + 2.6 Si2H6(g) → MoSi2(s) + 4.2 MoF5(g) + 0.12 MoF4(g) + 2.1 SiF4(g) + 0.57 SiH2F2(g) + 0.37 SiF2(g) + 6.9 H2(g) + 0.22 SiH4(g)", "route": "One closed route along that cycle's net flows, for one unit of MoSi2. Others run beside it, so its net reaction needn't be the balance.", "net": {"reaction": "MoF6(g) + 7/4 Si2H6(g) → MoSi2(s) + 3/2 SiF4(g) + 21/4 H2(g)", "electronic energy, and free energy at 200, 300 and 400 °C with each gas at 1 bar, in eV": {"rev-vdW-DF2": [-8.3, -10.28, -10.65, -11.03], "r²SCAN+rVV10": [-8.82, -10.8, -11.18, -11.56], "optB88-vdW": [-7.77, -9.75, -10.12, -10.5], "RPBE": [-7.42, -9.4, -9.77, -10.15]}, "agreement": "The functionals agree on the sign at 300 °C, where they differ by up to 1.41 eV, or 14% of its mean size.", "by_other_methods": {"about": "Enthalpy at 298 K, partly from measurement. The gases and the solid's free atoms are in each method, in Gaussians, with rev-vdW-DF2's vibrations. The atoms condense by their elements' measured enthalpies of sublimation (CRC Handbook, 2000), and a compound forms from its elements in rev-vdW-DF2. It has no spin–orbit coupling, whose lowering of a heavy atom would put deposition further downhill. No rate or simulation uses it. Against the tabulated enthalpies of 12 reductions of gaseous halides and oxides by H₂, the mean absolute error was 0.46 eV (20% of the mean size) in ωB97M-V, 0.55 (23%) in ωB97M(2) and 0.35 (15%) in CCSD(T). So ωB97M-V missed our pass mark (0.5 eV and 15%). On the 26 reactions by which the slabs' methods were checked, the mean absolute error was 0.72 eV (21% of the mean size) in ωB97M-V, 0.85 (25%) in ωB97M(2) and 0.32 (9.4%) in CCSD(T). On the 3 that burn ligands, the mean absolute error was 1.68 eV (2.7% of the mean size) in ωB97M-V, 1.68 (2.7%) in ωB97M(2) and 0.32 (2.1%) in CCSD(T) (on the 1 that gave a value). No scored case had Rh or Ir.", "enthalpy_at_25_°C_eV": {"CCSD(T)": -11.56, "ωB97M-V": -10.72, "ωB97M(2)": -10.36}}}, "doses": [{"dose": "MoF6", "sum": "MoF6(g) + 11/6 Si* → 1/3 Mo3Si(s) + 3/2 SiF4(g)", "steps": [{"step": "MoF6(g) → MoF6*", "rev-vdW-DF2": [-1.53, 0.0, 3.7, 3.7, 3.7], "r²SCAN+rVV10": [-2.25, 0.0, 3.7, 3.7, 3.7], "optB88-vdW": [-1.74, 0.0, 3.7, 3.7, 3.7], "RPBE": [-0.79, 0.0, 3.7, 3.7, 3.7]}, {"step": "MoF6* → MoF5* + F*", "note": "In DFT further bonds parted beyond its top.", "rev-vdW-DF2": [-1.41, 0.47, 7.6, 8.5, 9.1], "r²SCAN+rVV10": [-1.17, 0.57, 6.5, 7.6, 8.3], "optB88-vdW": [-1.34, 0.46, 7.8, 8.6, 9.2], "RPBE": [-0.85, 0.59, 6.3, 7.4, 8.2], "bonds_at_the_saddle": "Mo–F 3.65 Å", "log10_prefactor": 12.6}, {"step": "MoF5* → MoF4* + F*", "rev-vdW-DF2": [-0.16, 0.04, 12.3, 12.4, 12.4], "r²SCAN+rVV10": [-0.06, 0.06, 12.1, 12.2, 12.3], "optB88-vdW": [-0.16, 0.04, 12.3, 12.4, 12.4], "RPBE": [-0.35, 0.0, 12.8, 12.8, 12.8], "bonds_at_the_saddle": "Mo–F 2.65 Å", "log10_prefactor": 12.7}, {"step": "MoF4* → MoF3* + F*", "note": "In DFT further bonds parted beyond its top.", "rev-vdW-DF2": [-0.81, 0.2, 10.4, 10.7, 11.0], "r²SCAN+rVV10": [-0.93, 0.06, 11.9, 12.0, 12.0], "optB88-vdW": [-0.73, 0.26, 9.8, 10.2, 10.6], "RPBE": [-0.84, 0.2, 10.4, 10.7, 11.0], "bonds_at_the_saddle": "Mo–F 2.32 Å", "log10_prefactor": 12.5}, {"step": "MoF3* → MoF2* + F*", "rev-vdW-DF2": [-0.34, 0.21, 10.9, 11.3, 11.6], "r²SCAN+rVV10": [-0.32, 0.19, 11.1, 11.4, 11.7], "optB88-vdW": [-0.32, 0.19, 11.1, 11.4, 11.7], "RPBE": [-0.53, 0.17, 11.3, 11.6, 11.8], "bonds_at_the_saddle": "Mo–F 2.38 Å", "log10_prefactor": 13.1}, {"step": "MoF2* → MoF* + F*", "note": "Its lowest proposed path had no saddle. Any further barrier is the height of a pose on that path over the lowest one.", "rev-vdW-DF2": [-0.46, 0.04, 12.3, 12.4, 12.4], "r²SCAN+rVV10": [-0.46, 0.03, 12.3, 12.4, 12.4], "optB88-vdW": [-0.43, 0.05, 12.2, 12.3, 12.3], "RPBE": [-0.61, 0.03, 12.4, 12.4, 12.5], "log10_prefactor": 12.7}, {"step": "MoF* → Mo* + F*", "rev-vdW-DF2": [0.84, 1.42, -2.7, -0.1, 1.8], "r²SCAN+rVV10": [0.84, 1.46, -3.2, -0.4, 1.5], "optB88-vdW": [0.85, 1.41, -2.6, 0.0, 1.8], "RPBE": [0.9, 1.64, -5.0, -2.0, 0.1], "bonds_at_the_saddle": "Mo–F 4.12 Å", "log10_prefactor": 12.4}, {"step": "Mo* → Mo(s)", "reaction_energy_eV": {"rev-vdW-DF2": -1.62, "r²SCAN+rVV10": -1.6, "optB88-vdW": -1.6, "RPBE": -1.41}}, {"step": "1/2 Mo(s) + Si* → 1/2 MoSi2(s)", "times": "2", "reaction_energy_eV": {"rev-vdW-DF2": -0.9, "r²SCAN+rVV10": -0.98, "optB88-vdW": -0.83, "RPBE": -0.88}}, {"step": "3/5 MoSi2(s) → 1/5 Mo3Si(s) + Si*", "times": "5/3", "reaction_energy_eV": {"rev-vdW-DF2": 0.79, "r²SCAN+rVV10": 0.86, "optB88-vdW": 0.73, "RPBE": 0.77}}, {"step": "Si* + F* → SiF*", "times": "3/2", "rev-vdW-DF2": [-0.5, 0.59, 6.4, 7.5, 8.2], "r²SCAN+rVV10": [-0.5, 0.8, 4.2, 5.7, 6.7], "optB88-vdW": [-0.55, 0.52, 7.2, 8.1, 8.8], "RPBE": [-0.45, 0.83, 3.8, 5.4, 6.5], "bonds_at_the_saddle": "F–Si 2.04 Å", "log10_prefactor": 12.7}, {"step": "SiF* + F* → SiF2*", "times": "3/2", "rev-vdW-DF2": [-0.5, 0.43, 7.5, 8.3, 8.9], "r²SCAN+rVV10": [-0.52, 0.51, 6.7, 7.7, 8.3], "optB88-vdW": [-0.54, 0.41, 7.7, 8.5, 9.0], "RPBE": [-0.5, 0.54, 6.4, 7.4, 8.1], "bonds_at_the_saddle": "Si–F 2.67 Å", "log10_prefactor": 12.1}, {"step": "SiF2* + F* → SiF3*", "times": "3/2", "rev-vdW-DF2": [-0.21, 0.36, 8.6, 9.3, 9.8], "r²SCAN+rVV10": [-0.3, 0.35, 8.7, 9.4, 9.8], "optB88-vdW": [-0.24, 0.38, 8.5, 9.2, 9.6], "RPBE": [-0.12, 0.39, 8.3, 9.0, 9.5], "bonds_at_the_saddle": "F–Si 2.16 Å", "log10_prefactor": 12.5}, {"step": "SiF3* + F* → SiF4*", "times": "3/2", "rev-vdW-DF2": [0.46, 1.28, -1.2, 1.2, 2.9], "r²SCAN+rVV10": [0.44, 1.29, -1.2, 1.2, 2.9], "optB88-vdW": [0.44, 1.28, -1.1, 1.3, 3.0], "RPBE": [0.09, 1.17, 0.1, 2.3, 3.8], "bonds_at_the_saddle": "Si–F 1.73 Å", "log10_prefactor": 12.5}, {"step": "SiF4* → SiF4(g)", "times": "3/2", "rev-vdW-DF2": [0.22, 0.22, 12.9, 13.1, 13.1], "r²SCAN+rVV10": [0.28, 0.28, 12.4, 12.7, 12.9], "optB88-vdW": [0.3, 0.3, 12.1, 12.4, 12.7], "RPBE": [-0.09, 0.0, 13.0, 13.1, 13.1], "log10_prefactor": 15.0}]}, {"dose": "Si2H6", "sum": "1/3 Mo3Si(s) + 7/4 Si2H6(g) → MoSi2(s) + 21/4 H2(g) + 11/6 Si*", "steps": [{"step": "Si2H6(g) → SiH3SiH2* + H*", "times": "7/4", "note": "No minimum was found for Si2H6*, whose pieces stand for it.", "rev-vdW-DF2": [-2.02, 0.0, 5.0, 5.0, 4.9], "r²SCAN+rVV10": [-2.23, 0.0, 5.0, 5.0, 4.9], "optB88-vdW": [-1.83, 0.0, 5.0, 5.0, 4.9], "RPBE": [-1.02, 0.0, 5.0, 5.0, 4.9]}, {"step": "SiH3SiH2* → SiH2* + SiH3*", "times": "7/4", "rev-vdW-DF2": [-0.72, 0.34, 9.3, 9.9, 10.3], "r²SCAN+rVV10": [-0.66, 0.38, 8.9, 9.5, 10.0], "optB88-vdW": [-0.79, 0.44, 8.2, 9.0, 9.5], "RPBE": [-0.7, 0.49, 7.6, 8.5, 9.1], "bonds_at_the_saddle": "Si–Si 3.86 Å", "log10_prefactor": 12.8}, {"step": "SiH3* → SiH2* + H*", "times": "7/4", "rev-vdW-DF2": [0.0, 0.61, 6.9, 7.9, 8.7], "r²SCAN+rVV10": [0.0, 0.59, 7.1, 8.1, 8.8], "optB88-vdW": [0.0, 0.64, 6.5, 7.6, 8.4], "RPBE": [0.01, 0.56, 7.4, 8.3, 9.0], "bonds_at_the_saddle": "Si–H 1.83 Å", "log10_prefactor": 13.3}, {"step": "SiH2* → SiH* + H*", "times": "7/2", "rev-vdW-DF2": [-0.3, 0.32, 9.5, 10.0, 10.4], "r²SCAN+rVV10": [-0.38, 0.19, 10.9, 11.2, 11.4], "optB88-vdW": [-0.24, 0.39, 8.8, 9.4, 9.9], "RPBE": [-0.25, 0.24, 10.3, 10.7, 10.9], "bonds_at_the_saddle": "Si–H 1.88 Å", "log10_prefactor": 12.8}, {"step": "SiH* → Si* + H*", "times": "7/2", "rev-vdW-DF2": [0.0, 0.35, 9.8, 10.4, 10.8], "r²SCAN+rVV10": [0.0, 0.4, 9.2, 9.9, 10.4], "optB88-vdW": [0.08, 0.36, 9.7, 10.3, 10.7], "RPBE": [-0.04, 0.26, 10.7, 11.2, 11.5], "bonds_at_the_saddle": "Si–H 2.01 Å", "log10_prefactor": 13.5}, {"step": "5/4 Mo3Si(s) + Si* → 3/4 Mo5Si3(s)", "times": "4/15", "reaction_energy_eV": {"rev-vdW-DF2": -0.93, "r²SCAN+rVV10": -1.01, "optB88-vdW": -0.9, "RPBE": -0.94}}, {"step": "1/7 Mo5Si3(s) + Si* → 5/7 MoSi2(s)", "times": "7/5", "reaction_energy_eV": {"rev-vdW-DF2": -0.76, "r²SCAN+rVV10": -0.83, "optB88-vdW": -0.7, "RPBE": -0.74}}, {"step": "2 H* → H2*", "times": "21/4", "note": "Its top is the highest of several saddles.", "rev-vdW-DF2": [1.01, 1.18, 2.1, 4.3, 6.0], "r²SCAN+rVV10": [1.17, 1.29, 0.9, 3.4, 5.2], "optB88-vdW": [0.96, 1.14, 2.5, 4.7, 6.3], "RPBE": [0.86, 1.11, 2.8, 5.0, 6.5], "bonds_at_the_saddle": "H–H 0.76 Å", "log10_prefactor": 14.8}, {"step": "H2* → H2(g)", "times": "21/4", "rev-vdW-DF2": [0.06, 0.06, 11.4, 11.4, 11.3], "r²SCAN+rVV10": [0.05, 0.05, 11.5, 11.4, 11.4], "optB88-vdW": [0.07, 0.07, 11.3, 11.2, 11.2], "RPBE": [-0.01, 0.0, 12.2, 12.0, 11.8], "log10_prefactor": 11.9}]}]}, "competing_reactions": {"fastest_steps_of_each_reactant_and_ligand": {"MoF6*": [{"step": "MoF6* + Si* → MoF5* + SiF*", "note": "Its top is the highest of several saddles.", "rev-vdW-DF2": [-1.9, 0.52, 7.8, 8.8, 9.5], "r²SCAN+rVV10": [-1.67, 0.99, 2.8, 4.7, 6.0], "optB88-vdW": [-1.89, 0.41, 9.0, 9.7, 10.3], "RPBE": [-1.3, 0.77, 5.2, 6.6, 7.6], "bonds_at_the_saddle": "Mo–F 1.92 Å, F–Si 2.66 Å", "log10_prefactor": 13.3}, {"step": "MoF6* → MoF5* + F*", "values": "as above"}, {"step": "MoF6* → MoF6(g)", "rev-vdW-DF2": [1.53, 1.53, -0.5, 2.2, 4.1], "r²SCAN+rVV10": [2.25, 2.25, -8.1, -4.1, -1.3], "optB88-vdW": [1.74, 1.74, -2.7, 0.4, 2.5], "RPBE": [0.79, 0.79, 7.4, 8.8, 9.7], "log10_prefactor": 15.7}]}, "the_precursor_alone": {"about": "One dose and purge of the precursor on the clean face at 400 °C, in rev-vdW-DF2's simulation.", "gases_given_off_less_taken_up_per_nm2": {"MoF6(g)": -32, "MoF5(g)": 31, "SiF4(g)": 5.6, "MoF4(g)": 1.1}, "left_on_each_nm2": {"F*": 14}, "one_of_its_routes": "MoF6(g) → MoF5(g) + F*", "steps": [{"step": "MoF6(g) → MoF6*", "values": "as above"}, {"step": "MoF6* → MoF5* + F*", "values": "as above"}, {"step": "MoF5* → MoF5(g)", "rev-vdW-DF2": [2.6, 2.6, -7.8, -3.1, 0.1], "r²SCAN+rVV10": [2.86, 2.86, -10.6, -5.4, -1.9], "optB88-vdW": [2.7, 2.7, -8.9, -4.0, -0.7], "RPBE": [1.17, 1.17, 7.4, 9.4, 10.8], "log10_prefactor": 19.7}]}, "by_thermodynamics": {"about": "Each reactant's most favourable overall reaction by itself or with the film, whatever its rate, among the calculated solids and this network's gases, by rev-vdW-DF2's free energy at 300 °C.", "MoF6": {"reaction": "11/8 Mo5Si3(s) + MoF6(g) → 21/8 Mo3Si(s) + 3/2 SiF4(g)", "electronic energy, and free energy at 200, 300 and 400 °C with each gas at 1 bar, in eV": {"rev-vdW-DF2": [-5.05, -5.32, -5.37, -5.43], "r²SCAN+rVV10": [-5.55, -5.81, -5.87, -5.93], "optB88-vdW": [-5.17, -5.44, -5.49, -5.55], "RPBE": [-4.84, -5.1, -5.16, -5.22]}, "agreement": "The functionals agree on the sign at 300 °C, where they differ by up to 0.71 eV, or 13% of its mean size."}, "Si2H6": {"reaction": "2/7 Mo5Si3(s) + Si2H6(g) → 10/7 MoSi2(s) + 3 H2(g)", "electronic energy, and free energy at 200, 300 and 400 °C with each gas at 1 bar, in eV": {"rev-vdW-DF2": [-1.66, -2.59, -2.76, -2.93], "r²SCAN+rVV10": [-1.66, -2.59, -2.76, -2.93], "optB88-vdW": [-1.24, -2.17, -2.34, -2.52], "RPBE": [-1.24, -2.17, -2.34, -2.51]}, "agreement": "The functionals agree on the sign at 300 °C, where they differ by up to 0.42 eV, or 16% of its mean size."}}, "decomposition_in_the_gas": {"method": "Single points in Gaussian bases in our DFT code, on PBE0-D3(BJ) structures, for the single steps that a search with the learned potential OrbMol-v2 found likeliest. Saddles have transition-state theory's rates, and bonds that break without one a ceiling, from rejoining at every collision. The rates are for 10 Pa of the vapour in 100 Pa of N2, and are forward ones alone, so less is lost where the products rejoin. Surfaces, chains and routes of several steps aren't counted, and can be far faster. Against 5 measured rates of silanes' and aluminium alkyls' eliminations at high pressure, the rates were off by a mean factor of 18.1 in ωB97M-V, 19.8 in PBE0-D3(BJ) and 86.0 in r²SCAN-D4. As free-energy barriers, in ωB97M-V, 8 differences between them of over 0.2 eV (0.68 on average) were 29% off, and 100% had the right sign. So ωB97M-V missed our pass mark (tenfold, with differences under 50% off and 85% right in sign). No transition metal's rate was checked, nor the slowing at low pressure. These rates aren't in the simulation.", "MoF6": {"fastest_at_400_°C": "MoF6 → MoF5 + F", "log10 of a ceiling on the calculated channels' forward rate per second at 200, 300 and 400 °C": {"ωB97M-V": [-19.4, -12.8, -8.2], "PBE0-D3(BJ)": [-20.0, -13.2, -8.6], "r²SCAN-D4": [-26.0, -18.2, -12.8], "ωB97M(2)": [-21.4, -14.5, -9.6], "CCSD(T)": [-19.9, -13.2, -8.6]}}, "Si2H6": {"fastest_at_400_°C": "Si2H6 → SiH4 + SiH2", "doubts": ["Some of these results are doubtful; see the notes after them."], "log10 of the calculated channels' forward rate per second at 200, 300 and 400 °C": {"ωB97M-V": [-7.6, -3.8, -1.2], "PBE0-D3(BJ)": [-9.8, -5.4, -2.5], "r²SCAN-D4": [-9.9, -5.5, -2.6], "ωB97M(2)": [-8.0, -4.1, -1.5], "CCSD(T)": [-8.0, -4.1, -1.5]}, "notes_on_the_results": {"doubts": ["This molecule is one of the check's. At 327 °C and high pressure, ωB97M-V's rate for single molecules is 25 times too fast."]}}}}, "simulated_growth": {"about": "Simulated every 25 °C. Growth is the metal's atoms a nm² in the last cycle, and counts from 0.15. It's unlimited, as in chemical vapour deposition, if it's over 30 or if a dose of the precursor by itself still deposits over a quarter as much after 200 to 1,900 s of it, on the shared steps, which lack any traps or routes that this cycle's add. That deposit may then still be changing, by tenfold or more. What one reactant deposits otherwise is named at about that share, and etching is a net loss of the metal. Such rates assume an endless supply of gas. Self-limited growth needn't be saturated, since the cycle may clear the residues that stop a reactant by itself. A window is where growth is self-limited, the metal's share of the deposit is within 9 at.% of the film's, the precursor doesn't go on depositing with its residues, and no foreign solid is named. One is named only if it's favoured at the end of every dose (in unlimited growth, of the precursor's), among the elements and the incomplete set of compounds, nearly all binary, that were calculated. The face also has to hold over one atom a nm² of each of its foreign elements, even if only in whole ligands, so a solid may be favoured within a window too. Of several, the one that gains most for each of its atoms is named, though another may be more stable. Where the cycles swing, and no solid passes that test in all of them, one that passes it in over half of them is named. All four functionals put every checked deposition from a halide, a carbonyl or RuO4 too far uphill, by about half of its enthalpy's mean size, so a lack of growth, or etching, may be false even where they agree.", "doubt": "MoF5 leaves as fast as its vapour pressure in the model allows at 50 to 75 °C in r²SCAN+rVV10. That rate is an upper bound, and the pressure can be several powers of ten off, so any etching, onset or end of growth there is unsure. In rev-vdW-DF2 at 300 to 400 °C a dose converts or removes nearly all of the main solid in the one layer within reach, so with a deeper reach it might go on. Near or below the simulated amounts of F*, DFT's layers rebuild the face or react, so their saturation is unsure, and a real face may go on reacting.", "rev-vdW-DF2": {"outcomes": {"50 to 175 °C": "no growth of Mo5Si3", "200 to 275 °C": "self-limited growth, off the film's composition", "300 to 650 °C": "self-limited growth, off the film's composition; a dose converts or removes nearly all of the main solid within reach, so the amounts may depend on that assumed depth"}, "°C": [100, 150, 200, 250, 300, 350, 400], "Mo in a cycle": [0, 0, 0.23, 4.2, 9.0, 9.5, 10], "Si in a cycle": [0, 0.008, 0.47, 8.4, 18, 19, 20], "Mo from the precursor alone": [0, 0, 0, 0, 0, 0, 0], "at_175_°C_where_the_cycles_give_no_growth": {"left_on_each_nm2": {"Si*": 14, "MoF*": 5.3}, "most_limiting_step": "MoF* → Mo* + F*, in the dose and purge of Si2H6. Its barrier on the bare face is 1.42 eV. Made ten times faster both ways, it raises the growth a few cycles later from 0.035 to 0.34, the most of 23 tried that pile up no residue. Over the last 20 of 200 more cycles the mean growth is 0.34 with that haste, and 0.035 without. It makes a bare adatom, which real growth may not need."}}, "r²SCAN+rVV10": {"outcomes": {"50 to 150 °C": "no growth of Mo5Si3", "175 to 300 °C": "no growth of Mo5Si3; a dose converts or removes nearly all of the main solid within reach, so the amounts may depend on that assumed depth", "325 to 650 °C": "self-limited growth, off the film's composition; a dose converts or removes nearly all of the main solid within reach, so the amounts may depend on that assumed depth"}, "°C": [100, 150, 200, 250, 300, 350, 400], "Mo in a cycle": [0, 0, 0, 0, 0.092, 0.4, 1.0], "Si in a cycle": [0, 0, 0, 0, 0.18, 0.8, 2.0], "Mo from the precursor alone": [0, 0, 0, 0, 0, 0, 0], "at_300_°C_where_the_cycles_give_no_growth": {"left_on_each_nm2": {"Si*": 14}, "most_limiting_step": "MoF* → Mo* + F*, in the dose and purge of MoF6. Its barrier on the bare face is 1.46 eV. Made ten times faster both ways, it raises the growth a few cycles later from 0.092 to 0.4, the most of 26 tried that pile up no residue. Over the last 20 of 200 more cycles the mean growth is 0.4 with that haste, and 0.092 without. It makes a bare adatom, which real growth may not need."}}, "optB88-vdW": {"outcomes": {"50 to 175 °C": "no growth of Mo5Si3", "200 to 250 °C": "self-limited growth, off the film's composition", "275 to 650 °C": "self-limited growth, off the film's composition; a dose converts or removes nearly all of the main solid within reach, so the amounts may depend on that assumed depth"}, "°C": [100, 150, 200, 250, 300, 350, 400], "Mo in a cycle": [0, 0, 0.27, 4.5, 4.8, 6.0, 6.7], "Si in a cycle": [0, 0.0095, 0.54, 9.1, 9.6, 12, 13], "Mo from the precursor alone": [0, 0, 0, 0, 0, 0, 0], "at_175_°C_where_the_cycles_give_no_growth": {"left_on_each_nm2": {"Si*": 14, "MoF*": 5.3}, "most_limiting_step": "MoF* → Mo* + F*, in the dose and purge of Si2H6. Its barrier on the bare face is 1.41 eV. Made ten times faster both ways, it raises the growth a few cycles later from 0.041 to 0.4, the most of 25 tried that pile up no residue. Over the last 20 of 200 more cycles the mean growth is 0.4 with that haste, and 0.041 without. It makes a bare adatom, which real growth may not need."}}, "RPBE": {"outcomes": {"50 to 250 °C": "no growth of Mo5Si3", "275 to 300 °C": "self-limited growth, off the film's composition", "325 to 500 °C": "self-limited growth, off the film's composition; a dose converts or removes nearly all of the main solid within reach, so the amounts may depend on that assumed depth", "525 °C": "no growth of Mo5Si3; a dose converts or removes nearly all of the main solid within reach, so the amounts may depend on that assumed depth", "550 to 650 °C": "etching; a dose converts or removes nearly all of the main solid within reach, so the amounts may depend on that assumed depth"}, "°C": [100, 150, 200, 250, 300, 350, 400], "Mo in a cycle": [0, 0, 0, 0.05, 1.1, 4.3, 2.7], "Si in a cycle": [0, 0, 0, 0.1, 2.2, 8.7, 5.3], "Mo from the precursor alone": [0, 0, 0, 0, 0, 0, 0], "where_the_layer_swings_from_cycle_to_cycle_so_that_the_last_ones'_mean_is_given": "525 °C", "at_250_°C_where_the_cycles_give_no_growth": {"left_on_each_nm2": {"Si*": 12, "MoF*": 5.2}, "most_limiting_step": "MoF* → Mo* + F*, in the dose and purge of Si2H6. Its barrier on the bare face is 1.64 eV. Made ten times faster both ways, it raises the growth a few cycles later from 0.05 to 0.48, the most of 18 tried that pile up no residue. Over the last 20 of 200 more cycles the mean growth is 0.48 with that haste, and 0.05 without. It makes a bare adatom, which real growth may not need."}}, "rev-vdW-DF2, if every adsorbate crowds every other": {"50 to 275 °C": "no growth of Mo5Si3", "300 to 325 °C": "self-limited growth, off the film's composition", "350 to 575 °C": "self-limited growth, off the film's composition; a dose converts or removes nearly all of the main solid within reach, so the amounts may depend on that assumed depth", "600 to 650 °C": "no growth of Mo5Si3"}, "rev-vdW-DF2, if a metal atom can join or leave the film with one halogen, as at a kink": {"50 to 125 °C": "self-limited growth, off the film's composition", "150 to 400 °C": "self-limited growth, off the film's composition; a dose converts or removes nearly all of the main solid within reach, so the amounts may depend on that assumed depth", "425 to 650 °C": "etching; a dose converts or removes nearly all of the main solid within reach, so the amounts may depend on that assumed depth"}}, "one_simulated_cycle": {"about": "Cycle 8 of rev-vdW-DF2's simulation at 300 °C, on each nm². Only the largest amounts are given.", "doses": [{"dose": "MoF6", "gases_given_off_less_taken_up": {"MoF6(g)": -48, "MoF5(g)": 37, "SiF4(g)": 19, "SiF2(g)": 3.0, "MoF4(g)": 1.1}, "left_after_its_purge": {"F*": 11}, "change_in_solids": {"MoSi2(s)": -5.0, "Mo3Si(s)": 4.2, "Mo(s)": 1.4}}, {"dose": "Si2H6", "gases_given_off_less_taken_up": {"H2(g)": 62, "Si2H6(g)": -24, "SiH2F2(g)": 5.1, "SiH4(g)": 2.0, "SiF2(g)": 0.29, "SiHF3(g)": 0.032, "SiH3F(g)": 0.019}, "left_after_its_purge": {"Si*": 16}, "change_in_solids": {"MoSi2(s)": 14, "Mo3Si(s)": -4.2, "Mo(s)": -1.4}}]}, "simulated_window_up_to_400_°C": {"rev-vdW-DF2": "none", "r²SCAN+rVV10": "none", "optB88-vdW": "none", "RPBE": "none", "agreement": "No functional has one.", "rev-vdW-DF2, if every adsorbate crowds every other": "none", "rev-vdW-DF2, if a metal atom can join or leave the film with one halogen, as at a kink": "none", "self-limited growth, without the window's other conditions": {"rev-vdW-DF2": "200 to 400 °C", "r²SCAN+rVV10": "325 to 400 °C", "optB88-vdW": "200 to 400 °C", "RPBE": "275 to 400 °C"}}}